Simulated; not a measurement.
{"formula": "Lu2V2O7", "space_group": "Fd-3m", "property": "refractive index and optical absorption", "method": {"name": "r²SCAN+U by independent particles, moved to HSE06's gap, without excitons, local fields, phonons or spin–orbit coupling", "program": "dft", "known_error": "We have no test on magnets, and in our tests on 54 other crystals with direct gaps over 1.2 eV, it missed the refractive index measured below the gap by 3% on average."}, "notes": ["r²SCAN puts lutetium's filled 4f level too high, so it may form the valence top here or mix into it, where a real crystal's doesn't.", "HSE06 can hold up moments and open a false gap in a compound that is really a metal, as many with one d electron or a mixed valence are.", "The onsets share the error of HSE06's gap. In our tests on seven magnetic oxides of Ti or V, HSE06's gap was 0.9 to 2.2 eV wider than the measured one.", "The remaining notes are on the crystal's structure and ground state.", "r²SCAN+U can choose the wrong magnetic order, or give one to a crystal that really has none.", "A U can give moments to a compound with one d electron that really has none, as it does the metal SrVO₃, and VO₂, whose ions really pair."], "caution": "Some of these results are doubtful; see the notes after them.", "values": {"refractive_index_at_long_wavelengths": 2.32, "electronic_permittivity": 5.37, "refractive_index_at_589_nm": 2.45, "abbe_number": null, "onset_of_direct_absorption_at_1_per_μm_eV": 2.72, "onset_above_band_gap_eV": 0.62, "onset_of_direct_absorption_at_10_per_μm_eV": 2.81, "direct_absorption_at_589_nm_per_μm": 0, "efficiency_of_an_ideal_solar_cell_0.5_μm_thick_by_direct_absorption_percent": 6.5}, "structure": {"origin_choice": 2, "cell": {"a": 9.905}, "sites": [["Lu", "16c", 0, 0, 0], ["V", "16d", 0.5, 0.5, 0.5], ["O", "8a", 0.125, 0.125, 0.125], ["O", "48f", 0.4178, 0.125, 0.125]], "relaxed_in": "r²SCAN+U (U = 1 eV on V)", "starting_structure": "a calculated one from the Materials Project"}, "ground_state": {"method": "r²SCAN+U", "program": "dft", "energy_above_hull_meV_per_atom": 35, "magnetic_order": "ferromagnetic"}, "notes_on_the_results": {"notes": ["Every transition is moved up by 1.61 eV, which makes the least direct gap 2.48 eV, as in HSE06. The band gap in HSE06 is 2.09 eV, and without phonons nothing is absorbed between the two.", "The transition across r²SCAN+U's least direct gap, at Γ, is forbidden or nearly so: its Kane energy 2|p|²/m is under 0.01 eV. The first transition at that point whose mean Kane energy is 1 eV or more lies 0.82 eV higher.", "Up to 9 eV, the mean ε₂, smoothed, has 5 peaks, of which the lowest in energy and the most prominent are 2.0 at 3.0 eV, 4.3 at 4.8 eV, 5.6 at 5.5 eV and 5.1 at 7.3 eV.", "The index rises by 0.1738 from 656 to 486 nm, for an Abbe number of 8.4, which doesn't count, since the crystal absorbs at or near those wavelengths.", "Sunlight (AM1.5G) offers 12.7 mA/cm² above the band gap of 2.09 eV, of which a film 500 nm thick on a mirror, with no reflection at its front, absorbs 4.0. With only the radiative loss of a perfect absorber with that gap, a film's efficiency would be 6.5%. That counts only direct absorption. With so indirect a gap a real film also absorbs with a phonon's help, as silicon does, and could be far more efficient. That is as uncertain as the absorption near the edge.", "The shift exceeds the gap that it corrects, so the strength of the absorption near the edge is uncertain. Where that absorption is strong, the index is uncertain too, even at long wavelengths. In a magnet one shift for all transitions is crude, and those within an ion's own shell, which colour many such crystals, are missing."]}, "run_times": {"this_property": ["HSE06 single point with band energies (22 atoms, 3×3×3 k-mesh, bands at 2 k-points, spin-polarised): 2.1 min on 16 vCPUs (Intel Xeon).", "r²SCAN+U single point with independent-particle optics, 2 runs (22 atoms, 6×6×6 k-mesh, spin-polarised): 62 s (1 k-point for the optics, 68 empty bands) and 12 min (97 empty bands) on 4 vCPUs (AMD EPYC).", "Together these used 87 vCPU-minutes."]}}